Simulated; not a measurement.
{"formula": "Sr3Ag2In7", "space_group": "R-3m", "property": "orbital make-up of the electronic states", "method": {"name": "r²SCAN, with Löwdin's projections of the states", "program": "our DFT code", "known_error": "In our tests on 61 crystals, our DFT code and VASP agreed within 0.05 eV on a centre and 1 point on a share nine times in ten, but another choice of orbitals often changes a share by 10 to 60% of itself, and typically moves a centre by 0.1 eV, or by 0.3 for an early metal's d and 0.7 for a metal's p."}, "notes": ["Our DFT code projects the states on free atoms' orbitals, made orthogonal by Löwdin's method, and our own script averages over energy, so counts and shares are approximate.", "A shell's centre is the mean energy of the middle 80% of its filled states, over all its element's atoms, and its marks are the means around their 10% and 90% points. Its count includes its share of the bonds, so a formally empty shell has one too.", "Energies are from the Fermi level, and states are counted down to −12 eV, or −17 for In 5s and In 5p. A shell may have gaps between its marks, so its centre is a mean and needn't be a level. Weight in a distant band can pull a mark far out, and the centre too.", "Densities of states are of both spins, and are converged to about 5%, except beside narrow peaks and in dips. Those at the Fermi level are averaged over about 0.1 eV, so beside a steep edge they take in its tail.", "The rest of the states lies in shells that aren't named, such as most elements' outer s, or in no orbital, as between the atoms. Most metals' empty p shells aren't projected on, so their neighbours' counts and shares take in part of that weight.", "The empty d shell of Sr is projected on for the shares, and not for the counts.", "The d shell of Sr is wide enough to take in part of the neighbours' states, so its weight at the Fermi level can be too high.", "These states are calculated without spin–orbit coupling, which would split In 5p."], "structure": {"cell": {"a": 6.213, "c": 28.804}, "sites": [["Sr", "3a", 0, 0, 0], ["Sr", "6c", 0, 0, 0.1421], ["Ag", "6c", 0, 0, 0.3363], ["In", "3b", 0, 0, 0.5], ["In", "18h", 0.1626, 0.8374, 0.2543]], "relaxed_in": "r²SCAN", "starting_structure": "a calculated one from the Alexandria database"}, "values": {"filled_shells": {"Ag 4d": {"electrons_per_atom": 9.8, "centre_eV": -5.17, "lower_mark_eV": -5.9, "upper_mark_eV": -4.4}, "In 5s": {"electrons_per_atom": 1.2, "centre_eV": -5.48, "lower_mark_eV": -8.3, "upper_mark_eV": -1.6}, "In 5p": {"electrons_per_atom": 2.5, "centre_eV": -2.66, "lower_mark_eV": -6.8, "upper_mark_eV": -0.5}}, "states_at_the_fermi_level_per_eV_per_atom": 0.39, "mean_states_per_eV_per_atom_in_ranges_from_the_fermi_level": {"−1.5 to 0 eV": 0.47, "−0.3 to 0 eV": 0.41, "0 to 0.3 eV": 0.36, "0 to 1.5 eV": 0.35}, "shares_at_the_fermi_level_percent": {"In 5p": 54, "Sr 4d": 28, "In 5s": 10, "Ag 4d": 2, "the rest": 6}, "states_at_the_fermi_level_per_eV_per_atom_of_its_element": {"Sr 4d": 0.43, "Ag 4d": 0.04, "In 5s": 0.066, "In 5p": 0.36}}, "ground_state": {"method": "r²SCAN", "program": "our DFT code", "energy_above_hull_meV_per_atom": 58, "magnetic_order": "none"}, "notes_on_the_results": {"notes": ["Within 1.5 eV of the Fermi level the density of states, per eV and atom and averaged over about 0.1 eV, is highest (0.57) at the lower end of that range. Within 1.5 eV of the Fermi level it is lowest (0.33) at +0.35 eV."]}, "run_times": {"this_property": ["Our DFT code, r²SCAN single point with density of states, 2 runs (12 atoms, 7×7×7 k-mesh, 13×13×13 k-mesh for the density of states): 38 to 55 s each on 16 vCPUs (AMD EPYC).", "Of these, the runs added for the analysis of the shells (methods run: r²SCAN) used 10 vCPU-minutes.", "Of these, the runs added for the analysis of the Fermi level (methods run: r²SCAN) used 15 vCPU-minutes.", "A calculation may also rest on runs that weren't added for it."]}}